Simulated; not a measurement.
{"material": "ErSb on GaAs(001)", "family": "semiconductors under one contact", "design": {"semiconductor": "GaAs", "face": "(001)", "contact": "ErSb"}, "name": "ErSb on GaAs(001)", "semiconductor": "GaAs", "semiconductor_face": "(001)", "contact": "ErSb", "contact_structure": "rock salt", "contact_space_group": "Fm-3m", "spin": "none, so any magnetic order is left out", "terminating_element": null, "segregated_element": null, "method": "Periodic cells of alternating semiconductor and contact, each with two interfaces and its own orientation of the contact, which takes the strain. The learned potential PET-MAD chose each cell's endings and arrangement. Our DFT code then relaxed all but the semiconductor's middle in r²SCAN (PAW, 480 eV). A barrier joins r²SCAN's Fermi level to the bulk's HSE06 band edges through the electrostatic potential in that middle, with spin–orbit coupling in the valence edge. It and the interface energy are means of the cell's two interfaces. The interface energy is against the bulk semiconductor and the strained contact, whose strain energy is the learned potential's, at the chemical potentials given, which are in the middle of any range that is left free, and against the pure element for any added atoms. That with no reservoir has each cell at the potentials that favour it least, of those that the two crystals allow. A relaxation has settled once its forces are under 0.12 eV/Å and the next step promises under 0.03 eV, or once they are under 0.35 eV/Å and two steps have gained under 0.03 eV.", "check_against_measurements": {"summary": "The calculated electron barriers were compared with 84 published values, for cleanly laid metals and a few silicides on 16 semiconductors, and their difference between two semiconductors under one contact was 0.42 eV off (root mean square), or 0.38 eV without two partly finished cases. Diamond, SiC, GaN and ZnO were then set aside, as their barriers had been 0.6 to 1.2 eV off in separate checks of changing the contact, and on the other eleven it was 0.30 eV off, against 0.58 eV for predicting none, with barriers that were 0.16 eV too low on average, and nearly 0.4 eV on ZnS, ZnTe and CdTe. The difference between two contacts on one III–V crystal was worse than predicting none, and so was that between two nitrides or other such compounds on Si or Ge. On Ge, counting a later comparison, six of the seven contacts that were calculated under 0.35 eV measure 0.49 to 0.60. The ordered alloys, InAs, GaSb, AlSb, AlP, BP, BAs, BeTe, CdSe, the polar faces of CdS, compound contacts on any of these but Si and Ge, hole barriers, interface energies and the effect of changing the face are unchecked.", "properties": {"electron barrier": {"bar": "missed, with an error in a change of 0.42 eV, against a bar of 0.40 and 1.50 for predicting no change, once two partly finished cases are counted", "least_change_taken_as_resolved": "0.45 eV"}}, "failed": {"a barrier's change between two contacts on one III–V crystal": "an error in a change of 0.22 eV, against a bar of 0.40 and 0.17 for predicting no change", "a barrier's change between two nitrides or other such compounds on Si or Ge": "an error in a change of 0.36 eV, against a bar of 0.40 and 0.26 for predicting no change"}}, "known_limit": "Where our DFT code holds a lanthanide's 4f shell in the core, it uses pslibrary's PAW files with an added f projector. That projector was set by agreement with VASP, so a repeat in VASP isn't wholly independent.", "notes": ["arsenic's chemical potential is against its layers as r²SCAN relaxed them, which lie much further apart than in grey arsenic", "the 4f electrons of Er are held in the core, as for a trivalent atom", "every interface is clean and at 0 K; the search lets the outer 3 to 4 Å of each crystal mix, which for a reactive metal can take up most or all of the contact, as that may be only 11 Å thick", "the search is short and can miss the lowest arrangement, and the barriers have no image lowering or band bending", "the k-mesh is shifted to leave out the zone's centre, so states at a band's very edge aren't sampled; a negative barrier means that the Fermi level lies in the band, and its size is rough", "VASP supplied the band edges' small steps from the k-mesh to the true extrema, and the spin–orbit shift", "the learned potential was given Y in place of Er"], "caution": "Some of these results are doubtful; see the notes after them.", "electron_barrier_eV": 0.23, "hole_barrier_eV": 1.0, "hse06_band_gap_eV": 1.23, "interface_energy_J_per_m2": 0.45, "interface_energy_with_no_reservoir_J_per_m2": 1.44, "values_are": "means over the cells", "cells_without_a_result": 0, "barrier_standard_error_eV": 0.15, "barrier_standard_error_is": "from these cells' scatter", "chemical_potentials_against_the_elements_eV": {"Ga": -0.45, "As": -0.45, "Er": -1.34, "Sb": -1.34}, "cells": [{"contact_face": "(311)", "contact_strains_percent": [6.7, -3.5], "area_angstrom2": 96.5, "formula": "As54Er21Ga48Sb14", "electron_barrier_eV": 0.38, "hole_barrier_eV": 0.84, "interface_energy_J_per_m2": 0.35, "k_mesh": [4, 2, 1], "largest_force_eV_per_angstrom": 0.11, "relaxation_settled": true, "thickest_mixed_layer_angstrom": 1.0, "contact_atoms": 35, "contact_atoms_over_3.6_angstrom_from_the_semiconductors": 19, "structure_from_the_learned_potential": {"lattice_angstrom": [[-8.019, 0.0, 0.0], [-4.01, -12.029, 0.0], [3.31, 3.344, 35.524]], "species": ["Sb", "Sb", "Sb", "Er", "Er", "Er", "Sb", "As", "Er", "Er", "Er", "As", "As", "As", "As", "As", "Ga", "Ga", "Ga", "Ga", "Ga", "Ga", "As", "As", "As", "As", "As", "As", "Ga", "Ga", "Ga", "Ga", "Ga", "Ga", "As", "As", "As", "As", "As", "As", "Ga", "Ga", "Ga", "Ga", "Ga", "Ga", "As", "As", "As", "As", "As", "As", "Ga", "Ga", "Ga", "Ga", "Ga", "Ga", "As", "As", "As", "As", "As", "As", "Ga", "Ga", "Ga", "Ga", "Ga", "Ga", "As", "As", "As", "As", "As", "As", "Ga", "Ga", "Ga", "Ga", "Ga", "Ga", "As", "As", "As", "As", "As", "As", "Ga", "Ga", "Ga", "Ga", "Ga", "Ga", "As", "As", "As", "As", "As", "As", "Ga", "Ga", "Ga", "Ga", "Ga", "Ga", "As", "As", "As", "As", "Er", "Er", "Er", "As", "As", "Sb", "Er", "Er", "Er", "Sb", "Sb", "Sb", "Er", "Er", "Er", "Sb", "Sb", "Sb", "Er", "Er", "Er", "Sb", "Sb", "Sb", "Er", "Er", "Er"], "cartesian_positions_angstrom": [[-9.374, -7.586, -15.256], [-2.751, -3.702, -15.015], [-8.225, -11.701, -15.002], [-6.905, -9.027, -14.049], [-8.005, -5.121, -13.893], [-1.942, -1.22, -13.498], [-4.327, -10.679, -13.587], [-5.488, -6.624, -13.31], [-2.863, -8.013, -12.718], [-9.841, -11.984, -12.329], [-3.903, -4.564, -12.3], [-7.808, -2.257, -11.797], [-9.48, -5.814, -11.775], [-3.915, -1.901, -11.464], [-8.127, -9.836, -11.519], [-4.022, -9.915, -11.076], [-1.802, -2.045, -10.114], [-5.148, -6.099, -9.77], [-6.015, -2.138, -10.023], [-6.197, -10.041, -9.925], [-9.888, -9.979, -9.804], [-2.528, -6.01, -9.671], [-6.022, -4.108, -8.584], [-6.023, -8.016, -8.534], [-1.989, -0.062, -8.6], [-5.977, -0.082, -8.569], [-2.03, -3.939, -8.499], [-10.067, -8.022, -8.381], [-8.03, -4.021, -7.109], [-4.037, -3.943, -7.081], [-12.031, -12.029, -7.147], [-3.967, -0.054, -7.129], [-7.998, -7.968, -7.059], [-4.07, -8.072, -7.009], [-8.013, -5.99, -5.66], [-8.01, -2.001, -5.708], [-4.015, -6.001, -5.688], [-4.019, -1.988, -5.646], [-8.007, -10.036, -5.718], [-4.015, -10.077, -5.653], [-6.015, -10.024, -4.253], [-6.015, -6.015, -4.253], [-10.024, -10.024, -4.253], [-10.024, -6.015, -4.253], [-2.005, -2.005, -4.253], [-6.015, -2.005, -4.253], [-6.015, -8.019, -2.835], [-6.015, -4.01, -2.835], [-10.024, -8.019, -2.835], [-2.005, -4.01, -2.835], [-2.005, 0.0, -2.835], [-6.015, 0.0, -2.835], [-4.01, -12.029, -1.418], [-4.01, -8.019, -1.418], [-8.019, -12.029, -1.418], [-8.019, -8.019, -1.418], [-8.019, -4.01, -1.418], [-4.01, -4.01, -1.418], [-4.01, -10.024, 0.0], [-4.01, -6.015, 0.0], [-8.019, -10.024, 0.0], [-8.019, -6.015, 0.0], [-8.019, -2.005, 0.0], [-4.01, -2.005, 0.0], [-6.015, -2.005, 1.418], [-10.024, -10.024, 1.418], [-2.005, -2.005, 1.418], [-6.015, -10.024, 1.418], [-6.015, -6.015, 1.418], [-2.005, -6.015, 1.418], [-10.024, -12.029, 2.835], [-10.024, -8.019, 2.835], [-6.015, -12.029, 2.835], [-6.015, -8.019, 2.835], [-6.015, -4.01, 2.835], [-2.005, -4.01, 2.835], [-4.01, -4.01, 4.253], [-8.019, -12.029, 4.253], [-8.019, -4.01, 4.253], [-4.01, -12.029, 4.253], [-4.01, -8.019, 4.253], [-8.019, -8.019, 4.253], [-4.012, -2.029, 5.767], [-8.006, -10.047, 5.7], [-8.055, -2.022, 5.684], [-4.053, -10.04, 5.64], [-3.987, -5.977, 5.64], [-7.957, -5.986, 5.661], [-10.075, -10.082, 7.014], [-1.974, -5.865, 7.002], [-5.943, -6.022, 7.088], [-6.092, -2.138, 7.13], [-5.992, -10.044, 7.136], [-1.97, -1.997, 7.207], [-10.004, -7.94, 8.202], [-6.3, -0.097, 8.449], [-5.854, -8.016, 8.518], [-6.089, -4.153, 8.669], [-6.053, -11.978, 8.689], [-1.881, -3.976, 8.693], [-8.023, -7.781, 9.557], [-4.294, -0.042, 9.713], [-3.755, -7.768, 9.855], [-4.023, -4.022, 9.924], [-7.935, -5.153, 10.104], [-4.057, -11.854, 10.248], [-8.774, -9.832, 10.998], [-11.239, -9.723, 11.22], [-4.292, -1.915, 11.383], [-3.382, -5.909, 11.449], [-1.855, -3.392, 12.13], [-8.689, -7.278, 12.408], [-7.061, -11.583, 12.511], [-0.468, -0.852, 12.676], [-7.422, -4.759, 12.959], [-6.081, -8.828, 13.17], [-6.143, -2.262, 13.685], [-4.902, -6.186, 13.844], [-3.483, -10.341, 13.968], [-3.4, -3.653, 14.777], [-8.815, -11.775, 14.943], [-10.211, -7.724, 14.958], [-8.783, -5.115, 15.756], [-2.111, -1.168, 15.946], [-7.535, -9.141, 15.899], [-4.776, -10.591, 16.728], [-6.09, -6.559, 16.666], [-7.434, -2.538, 16.642], [-3.414, -8.042, 17.756], [-4.726, -4.004, 17.54], [-6.106, 0.006, 17.743], [-3.488, -1.428, 18.703], [-8.826, -9.494, 18.839], [-2.138, -5.459, 18.594], [-6.064, -10.888, 19.381], [-7.382, -6.85, 19.372], [-8.873, -2.882, 19.51]]}, "structure_relaxed_in_r2scan": {"lattice_angstrom": [[-8.019, 0.0, 0.0], [-4.01, -12.029, 0.0], [3.267, 3.359, 35.336]], "species": ["Sb", "Sb", "Sb", "Er", "Er", "Er", "Sb", "As", "Er", "Er", "Er", "As", "As", "As", "As", "As", "Ga", "Ga", "Ga", "Ga", "Ga", "Ga", "As", "As", "As", "As", "As", "As", "Ga", "Ga", "Ga", "Ga", "Ga", "Ga", "As", "As", "As", "As", "As", "As", "Ga", "Ga", "Ga", "Ga", "Ga", "Ga", "As", "As", "As", "As", "As", "As", "Ga", "Ga", "Ga", "Ga", "Ga", "Ga", "As", "As", "As", "As", "As", "As", "Ga", "Ga", "Ga", "Ga", "Ga", "Ga", "As", "As", "As", "As", "As", "As", "Ga", "Ga", "Ga", "Ga", "Ga", "Ga", "As", "As", "As", "As", "As", "As", "Ga", "Ga", "Ga", "Ga", "Ga", "Ga", "As", "As", "As", "As", "As", "As", "Ga", "Ga", "Ga", "Ga", "Ga", "Ga", "As", "As", "As", "As", "Er", "Er", "Er", "As", "As", "Sb", "Er", "Er", "Er", "Sb", "Sb", "Sb", "Er", "Er", "Er", "Sb", "Sb", "Sb", "Er", "Er", "Er", "Sb", "Sb", "Sb", "Er", "Er", "Er"], "cartesian_positions_angstrom": [[-9.387, -7.602, -15.218], [-2.77, -3.731, -14.962], [-8.239, -11.718, -14.927], [-6.919, -9.027, -14.063], [-8.056, -5.156, -13.889], [-1.919, -1.231, -13.588], [-4.348, -10.694, -13.533], [-5.524, -6.631, -13.272], [-2.964, -8.011, -12.778], [-9.831, -11.98, -12.308], [-3.868, -4.615, -12.292], [-7.837, -2.267, -11.747], [-9.506, -5.936, -11.768], [-3.913, -1.943, -11.484], [-8.108, -9.87, -11.487], [-4.005, -9.888, -11.04], [-1.808, -2.041, -10.116], [-5.18, -6.079, -9.894], [-6.006, -2.128, -10.033], [-6.192, -10.041, -9.921], [-9.88, -9.956, -9.802], [-2.556, -5.998, -9.675], [-6.001, -4.076, -8.567], [-6.023, -7.998, -8.55], [-1.982, -0.062, -8.585], [-5.971, -0.065, -8.564], [-2.006, -3.933, -8.488], [-10.07, -8.004, -8.376], [-8.004, -4.006, -7.118], [-4.026, -3.938, -7.088], [-12.016, -12.032, -7.15], [-3.971, -0.051, -7.13], [-7.992, -7.961, -7.079], [-4.081, -8.069, -7.027], [-8.014, -5.984, -5.656], [-8.009, -1.997, -5.692], [-4.016, -5.996, -5.684], [-4.015, -1.985, -5.637], [-8.008, -10.03, -5.713], [-4.016, -10.072, -5.653], [-6.015, -10.024, -4.253], [-6.015, -6.015, -4.253], [-10.024, -10.024, -4.253], [-10.024, -6.015, -4.253], [-2.005, -2.005, -4.253], [-6.015, -2.005, -4.253], [-6.015, -8.019, -2.835], [-6.015, -4.01, -2.835], [-10.024, -8.019, -2.835], [-2.005, -4.01, -2.835], [-2.005, 0.0, -2.835], [-6.015, 0.0, -2.835], [-4.01, -12.029, -1.418], [-4.01, -8.019, -1.418], [-8.019, -12.029, -1.418], [-8.019, -8.019, -1.418], [-8.019, -4.01, -1.418], [-4.01, -4.01, -1.418], [-4.01, -10.024, 0.0], [-4.01, -6.015, 0.0], [-8.019, -10.024, 0.0], [-8.019, -6.015, 0.0], [-8.019, -2.005, 0.0], [-4.01, -2.005, 0.0], [-6.015, -2.005, 1.418], [-10.024, -10.024, 1.418], [-2.005, -2.005, 1.418], [-6.015, -10.024, 1.418], [-6.015, -6.015, 1.418], [-2.005, -6.015, 1.418], [-10.024, -12.029, 2.835], [-10.024, -8.019, 2.835], [-6.015, -12.029, 2.835], [-6.015, -8.019, 2.835], [-6.015, -4.01, 2.835], [-2.005, -4.01, 2.835], [-4.01, -4.01, 4.253], [-8.019, -12.029, 4.253], [-8.019, -4.01, 4.253], [-4.01, -12.029, 4.253], [-4.01, -8.019, 4.253], [-8.019, -8.019, 4.253], [-4.023, -2.022, 5.754], [-8.006, -10.044, 5.702], [-8.05, -2.017, 5.681], [-4.047, -10.039, 5.637], [-4.0, -5.985, 5.639], [-7.964, -5.992, 5.663], [-10.079, -10.082, 7.038], [-1.985, -5.867, 7.016], [-5.952, -6.017, 7.111], [-6.091, -2.147, 7.157], [-5.984, -10.032, 7.144], [-1.979, -1.998, 7.201], [-9.994, -7.948, 8.214], [-6.282, -0.094, 8.48], [-5.847, -8.018, 8.526], [-6.11, -4.147, 8.694], [-6.047, -11.981, 8.66], [-1.887, -3.974, 8.661], [-8.015, -7.8, 9.603], [-4.263, -0.043, 9.744], [-3.739, -7.762, 9.877], [-4.007, -4.016, 9.94], [-7.987, -5.137, 10.19], [-4.072, -11.832, 10.257], [-8.749, -9.812, 11.016], [-11.204, -9.738, 11.216], [-4.254, -1.927, 11.396], [-3.36, -5.911, 11.461], [-1.815, -3.393, 12.156], [-8.677, -7.202, 12.424], [-7.054, -11.582, 12.513], [-0.458, -0.862, 12.661], [-7.396, -4.751, 13.069], [-6.063, -8.821, 13.108], [-6.117, -2.266, 13.697], [-4.886, -6.194, 13.857], [-3.464, -10.33, 13.965], [-3.373, -3.66, 14.74], [-8.801, -11.765, 14.9], [-10.176, -7.735, 14.941], [-8.762, -5.114, 15.731], [-2.124, -1.17, 15.906], [-7.504, -9.161, 15.847], [-4.787, -10.602, 16.677], [-6.098, -6.583, 16.625], [-7.449, -2.524, 16.586], [-3.454, -8.037, 17.682], [-4.753, -4.005, 17.456], [-6.124, 0.005, 17.669], [-3.511, -1.428, 18.612], [-8.857, -9.501, 18.773], [-2.164, -5.458, 18.501], [-6.096, -10.89, 19.278], [-7.428, -6.847, 19.276], [-8.917, -2.87, 19.374]]}}, {"contact_face": "(100)", "contact_strains_percent": [3.4, 3.4], "area_angstrom2": 80.4, "formula": "As39Er23Ga38Sb16", "electron_barrier_eV": 0.07, "hole_barrier_eV": 1.15, "interface_energy_J_per_m2": 0.55, "rough_electron_barriers_at_the_semiconductors_upper_and_lower_faces_from_the_field_in_its_middle_eV": [0.25, -0.1], "k_mesh": [4, 4, 1], "largest_force_eV_per_angstrom": 0.054, "relaxation_settled": true, "thickest_mixed_layer_angstrom": 2.7, "contact_atoms": 39, "contact_atoms_over_3.6_angstrom_from_the_semiconductors": 22, "structure_from_the_learned_potential": {"lattice_angstrom": [[4.01, 8.019, 0.0], [-8.019, 4.01, 0.0], [-5.333, -1.602, 36.603]], "species": ["Er", "Er", "Er", "Sb", "Sb", "Er", "Sb", "Sb", "Ga", "Ga", "Ga", "Er", "Er", "As", "As", "As", "As", "As", "Ga", "Ga", "Ga", "Ga", "Ga", "As", "As", "As", "As", "As", "Ga", "Ga", "Ga", "Ga", "Ga", "As", "As", "As", "As", "As", "Ga", "Ga", "Ga", "Ga", "Ga", "As", "As", "As", "As", "As", "Ga", "Ga", "Ga", "Ga", "Ga", "As", "As", "As", "As", "As", "Ga", "Ga", "Ga", "Ga", "Ga", "As", "As", "As", "As", "As", "Ga", "Ga", "Ga", "Ga", "Ga", "As", "As", "As", "As", "As", "Ga", "Er", "Ga", "Ga", "Ga", "Ga", "Er", "Er", "Er", "Er", "As", "As", "As", "As", "Er", "Er", "Er", "Er", "Sb", "Sb", "Sb", "Sb", "Er", "Er", "Er", "Er", "Sb", "Sb", "Sb", "Sb", "Er", "Er", "Er", "Er", "Sb", "Sb", "Sb", "Sb"], "cartesian_positions_angstrom": [[2.052, 8.909, -12.558], [-0.226, 5.099, -12.424], [-3.783, 6.989, -12.323], [-0.936, 8.269, -12.284], [-3.161, 3.808, -12.246], [-2.188, 11.135, -12.505], [2.941, 5.911, -12.203], [0.951, 2.123, -12.183], [-1.623, 6.078, -9.972], [1.216, 5.912, -9.936], [-4.939, 6.066, -9.859], [-4.009, 2.026, -9.57], [-0.056, 2.021, -9.252], [-5.964, 3.981, -8.806], [1.93, 8.0, -8.754], [-1.967, 8.136, -8.617], [-2.018, 4.005, -8.54], [1.971, 4.011, -8.509], [-3.942, 8.017, -7.159], [-4.024, 11.899, -7.157], [-0.054, 7.988, -7.099], [-4.013, 4.063, -7.063], [-0.046, 4.054, -6.986], [-4.011, 2.002, -5.69], [-4.016, 6.052, -5.684], [-4.007, 9.981, -5.694], [-0.004, 1.942, -5.716], [0.009, 6.042, -5.643], [2.005, 6.015, -4.253], [-2.005, 2.005, -4.253], [-2.005, 6.015, -4.253], [-2.005, 10.024, -4.253], [-6.015, 6.015, -4.253], [2.005, 8.019, -2.835], [-2.005, 4.01, -2.835], [-2.005, 8.019, -2.835], [-6.015, 4.01, -2.835], [2.005, 4.01, -2.835], [-4.01, 8.019, -1.418], [4.01, 8.019, -1.418], [0.0, 4.01, -1.418], [0.0, 8.019, -1.418], [-4.01, 4.01, -1.418], [-4.01, 10.024, 0.0], [0.0, 2.005, 0.0], [0.0, 6.015, 0.0], [-4.01, 2.005, 0.0], [-4.01, 6.015, 0.0], [-2.005, 6.015, 1.418], [-2.005, 10.024, 1.418], [-6.015, 6.015, 1.418], [2.005, 6.015, 1.418], [-2.005, 2.005, 1.418], [-2.005, 8.019, 2.835], [-6.015, 4.01, 2.835], [2.005, 4.01, 2.835], [2.005, 8.019, 2.835], [-2.005, 4.01, 2.835], [0.0, 4.01, 4.253], [0.0, 8.019, 4.253], [-4.01, 4.01, 4.253], [-4.01, 8.019, 4.253], [0.0, 0.0, 4.253], [0.03, 6.021, 5.622], [-4.073, 2.013, 5.688], [-3.974, 6.013, 5.664], [-3.949, 10.031, 5.692], [0.022, 1.976, 5.756], [-5.878, 5.961, 7.167], [2.032, 6.015, 7.006], [-1.942, 6.094, 7.033], [-2.109, 1.912, 7.072], [-2.002, 10.111, 7.22], [-2.085, 4.07, 8.402], [-1.985, 8.048, 8.546], [1.866, 4.092, 8.508], [1.881, 7.875, 8.579], [-6.101, 3.988, 8.823], [-4.125, 7.46, 9.572], [0.01, 2.096, 9.351], [-3.949, 4.982, 9.701], [-0.116, 7.286, 10.05], [-0.986, 4.743, 10.543], [2.876, 7.872, 10.9], [-5.571, 3.416, 11.997], [1.633, 4.727, 11.601], [-2.623, 7.498, 12.008], [-1.508, 2.252, 12.4], [-4.017, 10.068, 12.092], [-2.949, 4.665, 12.146], [-0.076, 8.836, 12.076], [-6.608, 6.065, 12.085], [-6.413, 6.395, 14.926], [-2.512, 4.564, 15.098], [-4.446, 10.432, 14.984], [-0.304, 8.441, 14.986], [-1.402, 1.466, 15.225], [-5.44, 3.407, 15.056], [0.581, 5.39, 14.72], [-3.373, 7.508, 14.998], [-5.434, 3.419, 18.093], [-1.384, 1.419, 18.217], [-3.392, 7.459, 18.057], [0.614, 5.408, 17.955], [-4.431, 10.44, 18.106], [-0.381, 8.432, 18.107], [-6.402, 6.445, 18.082], [-2.407, 4.436, 18.146], [-0.378, 8.472, 21.195], [-4.44, 10.401, 21.223], [-2.443, 4.376, 21.227], [-6.381, 6.478, 21.18], [-3.363, 7.42, 21.093], [0.553, 5.452, 21.085], [-5.448, 3.436, 21.161], [-1.377, 1.402, 21.266]]}, "structure_relaxed_in_r2scan": {"lattice_angstrom": [[4.01, 8.019, 0.0], [-8.019, 4.01, 0.0], [-5.331, -1.545, 36.38]], "species": ["Er", "Er", "Er", "Sb", "Sb", "Er", "Sb", "Sb", "Ga", "Ga", "Ga", "Er", "Er", "As", "As", "As", "As", "As", "Ga", "Ga", "Ga", "Ga", "Ga", "As", "As", "As", "As", "As", "Ga", "Ga", "Ga", "Ga", "Ga", "As", "As", "As", "As", "As", "Ga", "Ga", "Ga", "Ga", "Ga", "As", "As", "As", "As", "As", "Ga", "Ga", "Ga", "Ga", "Ga", "As", "As", "As", "As", "As", "Ga", "Ga", "Ga", "Ga", "Ga", "As", "As", "As", "As", "As", "Ga", "Ga", "Ga", "Ga", "Ga", "As", "As", "As", "As", "As", "Ga", "Er", "Ga", "Ga", "Ga", "Ga", "Er", "Er", "Er", "Er", "As", "As", "As", "As", "Er", "Er", "Er", "Er", "Sb", "Sb", "Sb", "Sb", "Er", "Er", "Er", "Er", "Sb", "Sb", "Sb", "Sb", "Er", "Er", "Er", "Er", "Sb", "Sb", "Sb", "Sb"], "cartesian_positions_angstrom": [[2.043, 8.867, -12.506], [-0.268, 5.127, -12.329], [-3.697, 6.955, -12.266], [-0.918, 8.29, -12.268], [-3.167, 3.76, -12.221], [-2.177, 11.12, -12.5], [2.98, 5.877, -12.156], [0.92, 2.105, -12.134], [-1.703, 6.073, -9.958], [1.236, 5.97, -9.935], [-5.016, 6.05, -9.892], [-4.033, 2.042, -9.664], [-0.095, 2.057, -9.28], [-5.975, 3.986, -8.754], [1.934, 8.04, -8.71], [-1.945, 8.162, -8.598], [-2.047, 3.972, -8.508], [1.95, 4.02, -8.512], [-3.949, 8.021, -7.178], [-4.009, 11.919, -7.154], [-0.05, 8.028, -7.086], [-4.054, 4.048, -7.052], [-0.052, 4.056, -6.986], [-4.013, 2.015, -5.656], [-4.012, 6.054, -5.681], [-4.011, 9.986, -5.694], [-0.003, 1.952, -5.699], [0.008, 6.054, -5.641], [2.005, 6.015, -4.253], [-2.005, 2.005, -4.253], [-2.005, 6.015, -4.253], [-2.005, 10.024, -4.253], [-6.015, 6.015, -4.253], [2.005, 8.019, -2.835], [-2.005, 4.01, -2.835], [-2.005, 8.019, -2.835], [-6.015, 4.01, -2.835], [2.005, 4.01, -2.835], [-4.01, 8.019, -1.418], [4.01, 8.019, -1.418], [0.0, 4.01, -1.418], [0.0, 8.019, -1.418], [-4.01, 4.01, -1.418], [-4.01, 10.024, 0.0], [0.0, 2.005, 0.0], [0.0, 6.015, 0.0], [-4.01, 2.005, 0.0], [-4.01, 6.015, 0.0], [-2.005, 6.015, 1.418], [-2.005, 10.024, 1.418], [-6.015, 6.015, 1.418], [2.005, 6.015, 1.418], [-2.005, 2.005, 1.418], [-2.005, 8.019, 2.835], [-6.015, 4.01, 2.835], [2.005, 4.01, 2.835], [2.005, 8.019, 2.835], [-2.005, 4.01, 2.835], [0.0, 4.01, 4.253], [0.0, 8.019, 4.253], [-4.01, 4.01, 4.253], [-4.01, 8.019, 4.253], [0.0, 0.0, 4.253], [0.05, 6.02, 5.619], [-4.072, 2.01, 5.681], [-3.973, 6.008, 5.659], [-3.957, 10.024, 5.681], [-0.005, 1.972, 5.715], [-5.924, 5.94, 7.114], [2.042, 5.995, 7.041], [-1.928, 6.055, 7.031], [-2.107, 1.93, 7.091], [-2.008, 10.067, 7.219], [-1.993, 4.038, 8.427], [-2.032, 7.993, 8.531], [1.868, 4.033, 8.479], [1.915, 7.894, 8.581], [-6.119, 3.977, 8.758], [-4.162, 7.434, 9.716], [0.079, 2.102, 9.429], [-3.956, 4.989, 9.574], [-0.139, 7.341, 10.016], [-0.879, 4.833, 10.582], [2.793, 7.989, 10.968], [-5.507, 3.455, 12.021], [1.796, 4.629, 11.527], [-2.628, 7.658, 12.042], [-1.542, 2.394, 12.37], [-4.025, 10.245, 12.124], [-2.946, 4.823, 12.069], [-0.046, 8.927, 12.024], [-6.679, 6.026, 12.05], [-6.444, 6.451, 14.876], [-2.504, 4.62, 15.046], [-4.436, 10.512, 14.931], [-0.32, 8.501, 14.934], [-1.418, 1.523, 15.128], [-5.422, 3.473, 15.009], [0.571, 5.443, 14.623], [-3.406, 7.559, 14.944], [-5.431, 3.481, 18.022], [-1.398, 1.459, 18.11], [-3.412, 7.507, 17.977], [0.603, 5.466, 17.874], [-4.434, 10.49, 18.009], [-0.39, 8.483, 18.0], [-6.412, 6.497, 17.98], [-2.407, 4.484, 18.042], [-0.376, 8.5, 21.041], [-4.406, 10.46, 21.075], [-2.435, 4.432, 21.079], [-6.397, 6.489, 21.029], [-3.36, 7.46, 20.978], [0.569, 5.487, 20.95], [-5.434, 3.47, 21.063], [-1.375, 1.443, 21.138]]}}], "notes_on_the_results": {"notes": ["in cell 1 the two interfaces together are rich in the semiconductor's anions, as the search could choose among a face's endings and add atoms; a real contact with fewer to draw on could have another barrier", "at electron barriers under 0.23 eV the Fermi level is inside r²SCAN's own conduction band, whose electrons may hold the barrier up", "in 1 of its 2 cells the two crystals have mixed, so the interface isn't abrupt: the barrier there is that of the mixed layer found, and not of the contact's own crystal and face, and the interface energy includes the heat of that reaction, as far as this thin cell and short search let it go", "the search could add or remove atoms at the chemical potentials given, as if from a reservoir, and the interface energy includes what that gained; had the two crystals been their only source, with pure elements left over, the same cells would give 1.44 J/m², or less if those elements reacted in turn", "the calculated gap is 0.2 to 0.4 eV narrower than the measured one"]}, "run_times": ["structure search with the learned potential PET-MAD, 2 runs (116 to 137 atoms): 543 to 760 s each on 16 vCPUs (AMD EPYC, Intel Xeon).", "r²SCAN relaxation in our DFT code, 2 runs (116 to 137 atoms): 150 to 203 s each on 16 vCPUs (AMD EPYC).", "r²SCAN single point in our DFT code (137 atoms): 651 s on 16 vCPUs (AMD EPYC).", "r²SCAN single point in our DFT code (116 atoms): 182 s on 16 vCPUs (AMD EPYC)."]}